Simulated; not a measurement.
{"formula": "TaN", "space_group": "P-62m", "property": "dilute substitutional solute", "of": {"solute": "Ba", "on_the_site_of": "Ta"}, "method": {"name": "r²SCAN supercell, relaxed in a fixed cell and corrected for its strain", "program": "dft", "known_error": "In pure non-magnetic metals, plain r²SCAN missed 22 measured heats of solution by 0.13 eV on average and up to 0.5, 32 changes of volume by 0.6 Å³ and up to 3.8, with transition metals' the worst, and 18 bindings with a vacancy by 0.07 eV and up to 0.2, and all three heats at saturation were 0.3 to 0.7 eV too high; no compound was checked."}, "notes": ["One atom of Ba took the place of one of Ta in a supercell of 72 atoms that repeats every 10.2 Å, and the atoms were relaxed in the fixed cell. Each of two unlike sites was calculated.", "No site between the atoms was calculated. Each relaxation kept its starting symmetry, so a lower form with less would have been missed. Zero-point motion and the entropy of vibrations are left out.", "An element's sites are numbered in the order in which the structure lists them.", "The values leave out spin–orbit coupling."], "caution": "Some of these results are doubtful; see the notes after them.", "structure": {"cell": {"a": 5.201, "c": 2.908}, "sites": [["Ta", "1a", 0, 0, 0], ["Ta", "2d", "1/3", "2/3", 0.5], ["N", "3f", 0.3923, 0, 0]], "relaxed_in": "r²SCAN", "starting_structure": "a measured one from the Crystallography Open Database"}, "values": {"replaces": "Ta", "site": ["Ta", "1a", 0, 0, 0], "heat_of_solution_from_its_element_eV": 3.81, "chemical_potential_of_the_replaced_atom_for_that_heat_from_its_element_eV": -1.69, "heat_of_solution_at_saturation_eV": 5.38, "change_of_volume_Å3_per_solute_atom": 10.2}, "ground_state": {"method": "r²SCAN", "program": "dft", "energy_above_hull_meV_per_atom": 0, "magnetic_order": "none"}, "notes_on_the_results": {"notes": ["Its heat of solution on Ta1 is 3.81 eV, counted from bcc Ba (space group Im-3m). That is for the growth of the host that favours the solute most, with a chemical potential, counted from the element at 0 K, of −1.69 eV for Ta, in equilibrium with N₂ gas at 1000 K and 1 bar. It would be 5.69 eV on Ta2. At saturation the heat on Ta1 is 5.38 eV, with chemical potentials, counted from the elements at 0 K, of −1.48 eV for Ba and −1.59 eV for Ta, in equilibrium with solid Ba₂TaN₃ from the Materials Project. The higher that is, the less dissolves there. The other elements' sites weren't calculated, and may be cheaper.", "Relaxing moves the nearest atoms: 3 N by 0.31 Å outwards on average. By the cell's stress and the host's bulk modulus, each atom of Ba would swell the crystal by 10.2 Å³, or 90% of a mean atom's volume. For the fixed cell's strain, 0.09 eV has been taken off its energy there. For so large a misfit, larger cells changed the heats by up to 0.2 eV in our tests. No moment was put on the solute.", "With the Ba on Ta2, a check fails. The electrons or holes that it frees crowd the bands of so small a supercell, which can make its energy far too high. That bears only on a much dearer site's figure."]}, "run_times": {"this_property": ["Choice of a supercell: 3 s on 16 vCPUs (Intel Xeon).", "r²SCAN single point, 3 runs (6 atoms, 2,592 k-points): 24 to 29 s each on 4 vCPUs (AMD EPYC), summing to 80 s.", "r²SCAN single point, 4 runs (72 atoms): from 59 s (3×3×3 k-mesh, spin-polarised) to 3.1 min (6×6×6 k-mesh) on 16 vCPUs (AMD EPYC), summing to 7.9 min.", "r²SCAN relaxation in a fixed cell, 4 runs (72 atoms, 3×3×3 k-mesh): from 52 s (4 steps) to 67 s (6 steps) on 16 vCPUs (AMD EPYC), summing to 4.0 min.", "Together these used 3.3 vCPU-hours.", "Its runs, timed or not, include those on the perfect crystal, but not any shared ones behind its elements' energies and its competing phases."]}}